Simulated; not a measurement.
{"formula": "C16H18Cl2O2Sn", "space_group": "P-1", "property": "relaxed structure and formation energy", "method": {"name": "r²SCAN+rVV10", "program": "dft", "known_error": "On molecular and organic crystals with hydrogen in our tests, none with a Hubbard U, it put 14 formation energies 0.1 eV per atom below their measured enthalpies, and made volumes 5% too small, on average. Its competing phases and elements may have used any of our builds. Put on one zero, their energies agreed within 0.13 meV per atom in nine of ten, but about one magnetic run in fifty ended in another state."}, "notes": ["The values with spin–orbit coupling rest on a further run, with no atom moved. All the others leave it out.", "The hull is built from a list of measured and predicted phases of these elements, in the same method. Most of those were relaxed by a learned potential and then loosely by DFT, which in a few left the potential's cell as it was.", "The formation energy leaves out zero-point energy, which matters with so much hydrogen.", "The cohesive energy is relative to free atoms, and not to free molecules.", "An organic compound can lie far above the hull and still keep, since its bonds change only over high barriers.", "The groups are judged by their atoms' distances, and leave out bonds to metals.", "A label such as H1 counts that element's sites, in the structure's order.", "Our list of phases has no other structure of this formula, so none was compared.", "In a crystal of molecules, the gap in r²SCAN+rVV10 was typically 35 to 45% narrower than by G₀W₀ in our tests."], "structure": {"cell": {"a": 7.285, "b": 8.446, "c": 13.69, "alpha": 91.52, "beta": 83.14, "gamma": 82.02}, "sites": [["Sn", "2i", 0.2474, 0.2561, 0.2428], ["H", "2i", -0.0318, 0.1736, 0.9128], ["H", "2i", 0.0761, 0.8811, 0.9015], ["H", "2i", 0.1614, 0.1312, 0.703], ["H", "2i", 0.1605, 0.8817, 0.3997], ["H", "2i", 0.1836, 0.4212, 0.69], ["H", "2i", 0.1944, 0.3634, 0.9008], ["H", "2i", 0.21, 0.9639, 0.1671], ["H", "2i", 0.2329, 0.9508, 0.5559], ["H", "2i", 0.2289, 0.6383, 0.8311], ["H", "2i", 0.2541, 0.1018, 0.0736], ["H", "2i", 0.2899, 0.5256, 0.5289], ["H", "2i", 0.2427, 0.6471, 0.9609], ["H", "2i", 0.347, 0.8337, 0.3011], ["H", "2i", 0.3722, 0.4849, 0.3503], ["H", "2i", 0.3951, 0.8162, 0.4248], ["H", "2i", 0.4165, 0.5207, 0.8813], ["H", "2i", 0.463, 0.7371, 0.1252], ["H", "2i", 0.4605, 0.691, 0.6723], ["C", "2i", 0.1164, 0.1291, 0.9022], ["C", "2i", 0.176, 0.9648, 0.896], ["C", "2i", 0.2065, 0.1788, 0.6327], ["C", "2i", 0.2207, 0.3404, 0.6257], ["C", "2i", 0.2486, 0.0756, 0.5496], ["C", "2i", 0.2446, 0.2365, 0.8949], ["C", "2i", 0.2807, 0.399, 0.535], ["C", "2i", 0.309, 0.1356, 0.46], ["C", "2i", 0.2993, 0.0512, 0.141], ["C", "2i", 0.3087, 0.8839, 0.3759], ["C", "2i", 0.3288, 0.2978, 0.4511], ["C", "2i", 0.3229, 0.6334, 0.8877], ["C", "2i", 0.3928, 0.3548, 0.3528], ["C", "2i", 0.3662, 0.9108, 0.8826], ["C", "2i", 0.4351, 0.18, 0.8803], ["C", "2i", 0.5008, 0.9835, 0.1262], ["O", "2i", 0.3478, 0.0455, 0.3731], ["O", "2i", 0.4431, 0.7531, 0.8752], ["Cl", "2i", 0.0605, 0.7634, 0.676], ["Cl", "2i", 0.1583, 0.4819, 0.145]], "relaxed_in": "r²SCAN+rVV10", "before_relaxation": {"source": "a measured one from the Crystallography Open Database", "space_group": "P-1", "cell": {"a": 7.457, "b": 8.594, "c": 14.043, "alpha": 89.7, "beta": 81.92, "gamma": 81}, "sites": [["Sn", "2i", 0.2347, 0.2549, 0.2407], ["H", "2i", 0.0057, 0.1696, 0.9075], ["H", "2i", 0.1037, 0.901, 0.9033], ["H", "2i", 0.1623, 0.1412, 0.6874], ["H", "2i", 0.1788, 0.8771, 0.4073], ["H", "2i", 0.182, 0.4048, 0.6662], ["H", "2i", 0.2146, 0.3393, 0.8885], ["H", "2i", 0.2257, 0.9743, 0.171], ["H", "2i", 0.2342, 0.9706, 0.5553], ["H", "2i", 0.2459, 0.6484, 0.8542], ["H", "2i", 0.2579, 0.0855, 0.0835], ["H", "2i", 0.2704, 0.4976, 0.5158], ["H", "2i", 0.2767, 0.653, 0.9622], ["H", "2i", 0.3364, 0.8307, 0.3214], ["H", "2i", 0.3489, 0.462, 0.3466], ["H", "2i", 0.3816, 0.8291, 0.4271], ["H", "2i", 0.4103, 0.5368, 0.889], ["H", "2i", 0.473, 0.757, 0.1356], ["H", "2i", 0.4954, 0.6849, 0.6694], ["C", "2i", 0.1305, 0.1304, 0.898], ["C", "2i", 0.1886, 0.9703, 0.8955], ["C", "2i", 0.1985, 0.1786, 0.6266], ["C", "2i", 0.2106, 0.3354, 0.6137], ["C", "2i", 0.2411, 0.0772, 0.5475], ["C", "2i", 0.2546, 0.2312, 0.8867], ["C", "2i", 0.2648, 0.3908, 0.5235], ["C", "2i", 0.2935, 0.133, 0.4577], ["C", "2i", 0.2957, 0.0549, 0.1451], ["C", "2i", 0.305, 0.8817, 0.3835], ["C", "2i", 0.3106, 0.2908, 0.4452], ["C", "2i", 0.3365, 0.6392, 0.897], ["C", "2i", 0.3734, 0.3478, 0.3468], ["C", "2i", 0.3746, 0.9132, 0.8814], ["C", "2i", 0.4429, 0.173, 0.8723], ["C", "2i", 0.4949, 0.9877, 0.1304], ["O", "2i", 0.3317, 0.0425, 0.3755], ["O", "2i", 0.4487, 0.7553, 0.8759], ["Cl", "2i", 0.0671, 0.7593, 0.6834], ["Cl", "2i", 0.1535, 0.4751, 0.1434]]}}, "values": {"formation_energy_eV_per_atom": -0.201, "energy_above_hull_meV_per_atom": 177, "cohesive_energy_eV_per_atom": 4.74, "band_gap_eV": 3.51, "gap_is_direct": false, "least_direct_gap_eV": 3.6, "density_g_per_cm3": 1.73, "volume_Å3_per_atom": 10.61, "magnetic_order": "none", "formation_energy_with_spin_orbit_eV_per_atom": -0.201, "band_gap_with_spin_orbit_eV": 3.52, "least_direct_gap_with_spin_orbit_eV": 3.6, "covalent_groups_of_non_metals_per_formula_unit": {"C8H9O": 2}, "dimensions_of_bonding": 0, "is_polar": false, "nearest_neighbours_Å": {"H–C": 1.08, "C–O": 1.37, "C–C": 1.39, "Sn–C": 2.15, "Sn–Cl": 2.41}, "neighbours": {"Sn": "2 C at 2.15 Å (136° apart), 2 Cl at 2.41 and 2.42 Å and 2 O at 2.60 and 2.65 Å", "H1, H2, H3, H4, H5, H6, H7, H8, H9, H10, H11, H12, H13, H14, H15, H16, H17 and H18": "1 C at 1.08 to 1.10 Å", "C1, C2, C3, C4, C5, C6, C7 and C15": "1 H at 1.08 to 1.09 Å and 2 C at 1.39 Å (C–C–C 119 to 121°)", "C8 and C14": "1 O at 1.37 Å and 2 C at 1.39 to 1.40 Å", "C9 and C13": "2 H at 1.09 to 1.10 Å (109 to 110° apart), 1 C at 1.49 Å and 1 Sn at 2.15 Å (C–C–Sn 110 to 111°)", "C10 and C12": "3 H at 1.09 Å and 1 O at 1.43 Å", "C11 and C16": "3 C at 1.39 to 1.49 Å", "O1 and O2": "2 C at 1.37 to 1.43 Å (117 to 119° apart) and 1 Sn at 2.60 to 2.65 Å", "Cl1 and Cl2": "1 Sn at 2.41 to 2.42 Å"}, "lowest_mixture_of_other_formulas": [{"formula": "CH4", "space_group": "I-43m", "share_of_atoms": 0.449, "formation_energy_eV_per_atom": -0.258, "structure_is_from": "the Materials Project"}, {"formula": "C", "share_of_atoms": 0.321}, {"formula": "SnCl2·2H2O", "space_group": "P2_1/c", "share_of_atoms": 0.231, "formation_energy_eV_per_atom": -1.137, "structure_is_from": "the Materials Project"}], "energy_above_that_mixture_meV_per_atom": 177}, "measured": ["Measured at 298 K: a = 7.457 Å, b = 8.594 Å, c = 14.043 Å, α = 89.70°, β = 81.92° and γ = 81.00° (Inorganic Chemistry, 2010; COD 4314661). The relaxed volume is 6.0% smaller. In the measured cell, the relaxed fractional coordinates put every atom but H within 0.24 Å of its measured place, and every H within 0.38 Å. A measured place of H is often rough, above all where it was found with X-rays, which hardly see H and put it too near the atom that it is bonded to."], "notes_on_the_results": {"notes": ["DFT reaches this structure both by itself and after a learned potential has taken the relaxation's first steps. No distortion of lower symmetry was looked for, except any that an order of spins or orbitals brings, so the crystal may be unstable against one.", "Its volume ends 6% smaller than in the measured structure from which it began. The calculation leaves out thermal and zero-point expansion.", "The strongest bonds, judged by their lengths, form separate SnH₁₈C₁₆O₂Cl₂ groups, and the shortest contact between those is H–H at 2.22 Å. Between atoms other than H it is C–O at 3.28 Å.", "The formation energy is relative to grey Sn, H₂ molecules, graphite, O₂ molecules and Cl₂ molecules.", "No moments survive from a start with parallel spins.", "The band gap is indirect, from the zone-boundary point k = (0.5, 0, 0) to the zone-boundary point k = (0, 0.5, −0.5). The least direct gap lies at a point near k = (0.02, −0.4, 0.3). Here k is in the reciprocal axes of the conventional cell."]}, "run_times": {"relaxation_and_ground_state": ["The learned potential PET-MAD, first guess at the structure, which DFT may not use (78 atoms): 60 s on 4 vCPUs (AMD EPYC).", "r²SCAN+rVV10 single point, 3 runs (78 atoms, 12 k-points): from 8 s to 13 s (spin-polarised) on 16 vCPUs (AMD EPYC), summing to 33 s.", "r²SCAN+rVV10 relaxation, 4 runs (78 atoms): from 21 s (18 k-points, 2 steps) to 1.8 min (12 k-points, 15 steps) on 16 vCPUs, summing to 4.2 min.", "r²SCAN+rVV10 single point with band energies, 3 runs (78 atoms, 18 k-points): from 30 s (bands at 44 k-points) to 72 s (bands at 60 k-points) on 16 vCPUs, summing to 2.2 min.", "r²SCAN+rVV10+SOC single point with band energies (78 atoms, 12 k-points, bands at 15 k-points): 28 s on 16 vCPUs (AMD EPYC).", "Together these used 2.1 vCPU-hours."]}}